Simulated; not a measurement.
{"formula": "K3CuGe4", "space_group": "Pmmn", "property": "band gap", "method": {"name": "HSE06, without phonons or spin–orbit coupling, but for the values that name the coupling", "program": "dft", "known_error": "In our tests on 80 compounds of Cu or Ag, HSE06 missed the measured gap by 0.35 eV on average, and was usually too narrow."}, "notes": ["Coordinates of k are in the reciprocal axes of the conventional cell."], "values": {"band_gap_eV": 1.34, "gap_type": "indirect", "valence_top_at": "zone-boundary point k = (0.5, 0.5, 0.5)", "conduction_bottom_at": "zone-boundary point k = (0.5, 0.5, 0)", "least_direct_gap_eV": 1.64, "least_direct_gap_at": "Γ", "band_gap_with_spin_orbit_eV": 1.34}, "structure": {"origin_choice": 2, "cell": {"a": 6.665, "b": 11.987, "c": 5.841}, "sites": [["K", "2a", 0.25, 0.25, 0.0628], ["K", "4e", 0.25, 0.0131, 0.6627], ["Cu", "2b", 0.25, 0.75, 0.8094], ["Ge", "4e", 0.25, 0.6388, 0.1619], ["Ge", "4f", 0.5503, 0.25, 0.5452]], "relaxed_in": "r²SCAN", "starting_structure": "a calculated one from the Alexandria database"}, "ground_state": {"method": "r²SCAN", "program": "dft", "energy_above_hull_meV_per_atom": 0, "band_gap_eV": 1.08, "magnetic_order": "none"}, "notes_on_the_results": {"notes": ["Spin–orbit coupling doesn't change the gap in r²SCAN on this structure, and so is taken not to change HSE06's."]}, "run_times": {"this_property": ["HSE06 single point (16 atoms, 32 k-points): 23 s on 32 vCPUs (Intel Xeon).", "r²SCAN+SOC single point with band energies (16 atoms, 24 k-points, with a search for the band edges over many further k-points): 19 s on 16 vCPUs (Intel Xeon).", "Together these used 17 vCPU-minutes.", "Of these, the runs added for a study of the band edges with spin–orbit coupling (methods run: r²SCAN+SOC) used 5.1 vCPU-minutes.", "A calculation may also rest on runs that weren't added for it."]}}